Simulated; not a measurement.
{"formula": "WMo2Te6", "space_group": "P-6m2", "property": "piezoelectric response", "method": {"name": "r²SCAN+rVV10, from the Berry phases and stresses of strained cells, the Born charges and the vibrations at Γ, at 0 K, with the response to a field in r²SCAN", "program": "dft", "known_error": "In our tests of r²SCAN on three crystals like wurtzite, d₃₃ was 2 to 20% from the measured one, and a soft crystal's coefficients, or those whose electrons' and atoms' parts largely cancel, can be much further off."}, "notes": ["The coefficients are the independent ones of one domain, in Voigt's notation, with x along a and y in the plane of a and b. e is for a held strain, and d for a free crystal. Both change sign in the inverted crystal.", "The values leave out spin–orbit coupling.", "The remaining notes are on the crystal's structure and ground state.", "Without spin–orbit coupling, a narrow gap in r²SCAN+rVV10 of a compound of Sb, Te, Hg or Tl can be too wide as well as too narrow.", "With spin–orbit coupling a gap in r²SCAN+rVV10 is usually too narrow, so it needn't be nearer the real one than the gap without."], "caution": "Some of these results are doubtful; see the notes after them.", "structure": {"cell": {"a": 3.539, "c": 22.032}, "sites": [["W", "1a", 0, 0, 0], ["Mo", "2h", "1/3", "2/3", 0.3223], ["Te", "2g", 0, 0, 0.2408], ["Te", "2g", 0, 0, 0.4037], ["Te", "2h", "1/3", "2/3", 0.0817]], "relaxed_in": "r²SCAN+rVV10", "starting_structure": "a calculated one from the Alexandria database"}, "values": {"largest_longitudinal_e_C_per_m2": null, "largest_longitudinal_d_pC_per_N": null, "largest_shear_d_pC_per_N": null, "size_of_hydrostatic_d_pC_per_N": null, "largest_longitudinal_g_mV_m_per_N": null, "largest_thickness_coupling_k2_percent": null, "largest_shear_thickness_coupling_k2_percent": null, "largest_clamped_film_e31f_C_per_m2": null, "largest_harvesting_figure_GPa": null, "e_C_per_m2": null, "d_pC_per_N": null}, "ground_state": {"method": "r²SCAN+rVV10", "program": "dft", "energy_above_hull_meV_per_atom": 22, "magnetic_order": "none"}, "notes_on_the_results": {"notes": ["No reliable coefficients were found. With the atoms free, the lowest eigenvalue of the elastic constants, which counts a shear's constant twice, is −118.4 GPa, and still −10.9 GPa with the vibrations and strains stiffened by their likely error, so in this method the structure is mechanically unstable. The lowest eigenvalue belongs to the strain ε₄, with x along a and y in the plane of a and b. What the strained cells gave in r²SCAN+rVV10 follows. Those numbers are for a cell that is held in this shape, and don't count as results. Elastic constants, with the atoms free and no field: C₁₁ = 128, C₁₂ = 28.7, C₁₃ = 8.5, C₃₃ = 37.9 and C₄₄ = −59.2 GPa. Piezoelectric stress coefficient, with x along a and y in the plane of a and b: e₂₂ = 0.26 C/m².", "The lowest vibration at Γ, at 7 cm⁻¹, is too near zero to tell whether the crystal would distort."]}, "run_times": {"this_property": ["r²SCAN+rVV10 finite-difference Γ-point phonons with their ground state (9 atoms, 162 k-points): 3.3 min on 16 vCPUs (Intel Xeon).", "r²SCAN DFPT permittivity and Born charges with their ground state (9 atoms, 162 k-points, 1,600-point k-mesh for the field's response in a reduced basis): 6.7 min on 16 vCPUs (Intel Xeon).", "r²SCAN+rVV10 single point with Berry-phase polarisation, 3 runs (9 atoms, 200 k-points): 88 to 94 s each on 4 vCPUs (Intel Xeon), summing to 4.5 min.", "r²SCAN+rVV10 single point with Berry-phase polarisation, 2 runs (9 atoms, 200 k-points): 53 to 77 s each on 16 vCPUs (Intel Xeon).", "Together these used 3.5 vCPU-hours."]}}